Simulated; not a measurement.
{"formula": "TlIn2VCl6", "space_group": "P2_1/c", "property": "electric field gradients and quadrupole couplings", "method": {"name": "r²SCAN+U+rVV10 (U = 1 eV on V)", "program": "dft", "known_error": "In our tests on 74 crystals, none a known magnet or with a U, 83 quadrupole couplings lay typically 10% from the measured ones, but small ones can be far off, and in four salts with nearly degenerate d orbitals Fe's Mössbauer splittings were mostly 1.6 to 3 times too large."}, "notes": ["The gradients are for atoms at rest. Vzz is the tensor's principal value of largest size. A coupling is the size of eQVzz/h, for the isotope's tabulated quadrupole moment Q (Stone, IAEA, INDC(NDS)-0833, 2021). A site's number counts its element's sites in the structure's order.", "Spin–orbit coupling is left out, which can move the gradients at and beside Tl and In. In our tests it moved some heavy elements' by next to nothing, and Bi's in Bi₂Se₃ by over half.", "We haven't compared a gradient at Tl with measurement, so the known error doesn't cover it.", "The gradients are those of the magnetic state, whose order, uneven filling of the orbitals or slight distortion can give a site a gradient or an asymmetry that the structure's symmetry forbids. Where it makes a site's atoms differ, the largest is given. An NQR line leaves out the hyperfine field of that order, which would split it.", "The remaining notes are on the crystal's structure and ground state.", "In our tests on five chlorides and bromides, the gap in r²SCAN with a U was up to 1.5 eV too narrow.", "r²SCAN+U+rVV10 can choose the wrong magnetic order, or give one to a crystal that really has none."], "caution": "Some of these results are doubtful; see the notes after them.", "structure": {"cell": {"a": 6.553, "b": 8.415, "c": 11.097, "beta": 118.37}, "sites": [["Tl", "2a", 0, 0, 0], ["In", "4e", 0.2016, 0.0753, 0.7503], ["V", "2d", 0.5, 0, 0.5], ["Cl", "4e", 0.1669, 0.1427, 0.4777], ["Cl", "4e", 0.2662, 0.7306, 0.9037], ["Cl", "4e", 0.4236, 0.092, 0.2773]], "relaxed_in": "r²SCAN+U+rVV10 (U = 1 eV on V)", "starting_structure": "a calculated one from the Alexandria database"}, "values": {"sites": {"Tl": {"Vzz_1e21_V_per_m2": -6.99, "asymmetry": 0.79}, "In": {"Vzz_1e21_V_per_m2": 2.99, "asymmetry": 0.37, "isotope": "115In", "quadrupole_coupling_size_MHz": 55.7, "highest_NQR_line_MHz": 9.19}, "V": {"Vzz_1e21_V_per_m2": 6.44, "asymmetry": 0.83, "isotope": "51V", "quadrupole_coupling_size_MHz": 8.1, "highest_NQR_line_MHz": 1.61}, "Cl1": {"Vzz_1e21_V_per_m2": 6.26, "asymmetry": 0.42, "Vzz_axis": "towards a neighbouring V", "isotope": "35Cl", "quadrupole_coupling_size_MHz": 12.4, "highest_NQR_line_MHz": 6.36}, "Cl2": {"Vzz_1e21_V_per_m2": 8.32, "asymmetry": 0.8, "Vzz_axis": "towards a neighbouring V", "isotope": "35Cl", "quadrupole_coupling_size_MHz": 16.4, "highest_NQR_line_MHz": 9.05}, "Cl3": {"Vzz_1e21_V_per_m2": -6.02, "asymmetry": 0.85, "Vzz_axis": "at 86° to its shortest bond (to V)", "isotope": "35Cl", "quadrupole_coupling_size_MHz": 11.9, "highest_NQR_line_MHz": 6.63}}}, "ground_state": {"method": "r²SCAN+U+rVV10", "program": "dft", "energy_above_hull_meV_per_atom": 89, "magnetic_order": "antiferromagnetic", "kind_of_order_is_decided_in_this_method": false}, "notes_on_the_results": {"notes": ["By Löwdin's projections, Cl1's p orbital along the axis of Vzz holds 1.75 electrons, and the two across it 1.84 each on average; Cl2's p orbital along the axis of Vzz holds 1.73 electrons, and the two across it 1.86 each on average; Cl3's p orbital along the axis of Vzz holds 1.88 electrons, and the two across it 1.77 each on average. These counts move charge from anions to cations, so they compare only between sites with like neighbours, and to about 0.03 electron. In our tests an imbalance of under 0.2 electron followed the gradient poorly.", "Where the asymmetry is near 1, Vzz's sign and axis say little.", "The remaining notes are on the crystal's structure and ground state.", "The magnetic order is undecided, since the lowest states are too close to rank with confidence.", "The gap depends on the order: in r²SCAN+U+rVV10 and on the same k-points, another state, with a net moment of 2.0 μB per formula unit, has a gap that is 0.15 eV narrower.", "The electrons with a U may settle in several states, and this is the lowest that a search found in this cell."]}, "run_times": {"this_property": ["r²SCAN+U+rVV10 single point with electric field gradients (40 atoms, 36 k-points, spin-polarised): 2.6 min on 16 vCPUs (Intel Xeon).", "r²SCAN+U+rVV10 single point (40 atoms, 36 k-points, spin-polarised): 2.3 min on 16 vCPUs (Intel Xeon).", "Together these used 78 vCPU-minutes."]}}